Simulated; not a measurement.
{"formula": "Sc2BiSe", "space_group": "R-3m", "property": "surface energy and work function", "of": {"face": "(1 0 -1 4)", "termination": "Sc, with BiSe at 0.09 Å beneath it as cut"}, "method": {"name": "r²SCAN on a slab", "program": "dft", "known_error": "In our r²SCAN tests, work functions were 0.2 eV too low on average and up to 0.7 (37 faces of 16 crystals), and five elements' mean surface energies within 21% of measurement; compounds' are untested."}, "notes": ["The surface stress is rough: in our test on one face of a metal, it went from 0.8 to 1.9 N/m with the mesh and the thickness.", "The cut breaks 6.1 Sc–Bi (2.96 Å) and 6.1 Sc–Se (2.78 Å) bonds per nm², for the two new faces together.", "The slab is bare and stoichiometric. A learned potential (PET-OMat) chose its cut and starting positions, from which r²SCAN relaxed it. A reconstruction may have been missed, and no other thickness was tried.", "The values leave out spin–orbit coupling."], "structure": {"cell": {"a": 4.028, "c": 20.115}, "sites": [["Sc", "6c", 0, 0, 0.242], ["Bi", "3a", 0, 0, 0], ["Se", "3b", 0, 0, 0.5]], "relaxed_in": "r²SCAN", "starting_structure": "a calculated one from the Alexandria database", "slab": {"atoms": 20, "thickness_A": 14.3, "surface_cell": {"a": 4.03, "b": 8.16, "gamma": 90.0}}}, "values": {"surface_energy_J_per_m2": 0.45, "work_function_eV": 3.54, "tensile_surface_stress_averaged_over_directions_N_per_m": 1.8, "outer_atoms_move_out_from_slab_middle_A": {"Sc": -0.24}}, "ground_state": {"method": "r²SCAN", "program": "dft", "energy_above_hull_meV_per_atom": 53, "magnetic_order": "none"}, "run_times": {"this_property": ["The learned potential PET-OMat, first guess at the structure, which DFT may not use (4 atoms): 13 s on 4 vCPUs (Intel Xeon).", "The learned potential PET-OMat, screening and relaxations of candidate slabs, 3 runs (at most 112 atoms): from 19 s (1 face) to 96 s (13 faces) on 16 vCPUs, summing to 2.5 min.", "r²SCAN relaxation in a fixed cell (20 atoms, 45 k-points, cell with vacuum, 5 steps): 1.8 min on 4 vCPUs (Intel Xeon Platinum 8259CL).", "r²SCAN single point, 2 runs: 70 s (4 atoms, 2,254 k-points) and 2.2 min (20 atoms, 98 k-points, cell with vacuum) on 4 vCPUs (Intel Xeon).", "r²SCAN relaxation in a fixed cell, 2 runs (cell with vacuum): 27 s (16 atoms, 54 k-points, 5 steps) and 1.8 min (40 atoms, 30 k-points, 6 steps) on 16 vCPUs (AMD EPYC).", "r²SCAN single point, 4 runs: from 23 s (8 atoms, 1,064 k-points) to 73 s (40 atoms, 56 k-points, cell with vacuum) on 16 vCPUs (AMD EPYC), summing to 2.5 min.", "Together these used 2.3 vCPU-hours.", "These runs were for 3 cuts of its faces together."]}}